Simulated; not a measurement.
{"formula": "AcBrClF", "space_group": "R3m", "property": "lattice thermal conductivity", "of": {"temperature_K": 300}, "method": {"name": "the phonons' Boltzmann equation with three-phonon, four-phonon and isotope scattering, and wave-like tunnelling between branches, on forces from r²SCAN+rVV10", "program": "The DFT code, phono3py 4.13 and FourPhonon 1.3, with our own scripts for the force constants", "known_error": "In our test of r²SCAN+rVV10 near 300 K on 14 crystals of layers or chains, and none of molecules, it was typically a factor of 1.4 from the measured value, and mostly too high."}, "notes": ["Br and Cl are ordered here on sites with like surroundings, over which a real sample may mix them at random. The conductivity is the ordered model's. Scattering by disorder is left out, so the disordered alloy's may be several times lower, above all where it mixes unlike masses.", "The conductivity is a mean over directions, for the perfect lattice as it is at 0 K, whether or not that survives to this temperature.", "The force constants were fitted to the forces in 150 randomly displaced supercells, with Born charges found by perturbation theory with r²SCAN.", "Across weak bonds the value is the least sure: in three layered crystals, other random supercells moved it by 11 to 24%, and the ratio of the best direction to the worst by up to 37%.", "The strongest bonds set the cubic forces' share, which says little of a loosely held atom.", "The carriers' medians are weighted by the heat that each mode carries, and that of the free path needn't be the product of the other two. These medians follow whichever modes still carry the heat, so more scattering can raise them.", "The carriers' speed along a direction is only its part that way, and the figures that name no direction are of the mean.", "Branches are counted from the lowest at each wavevector.", "The phonons' mesh has 3,249 wavevectors, and a listed mode's share of the heat is that of all its equivalent wavevectors together. The modes nearest Γ also stand for the longer waves that the mesh misses, so their shares, and those of the lowest frequencies, depend on the mesh.", "Tunnelling between branches is in the conductivity, and is left out of the shares of the heat and of the medians.", "Ac is taken as one isotope, and the defects that radioactive decay leaves in a real crystal, which lower its conductivity, are left out.", "Wavevectors q are in the reciprocal axes of the conventional cell.", "The vibrations are calculated without spin–orbit coupling, which can shift them with such heavy atoms.", "The remaining notes are on the crystal's structure and ground state.", "The gap of a halide in r²SCAN+rVV10 is typically 25 to 35% too narrow, by our tests."], "caution": "Some of these results are doubtful; see the notes after them.", "structure": {"cell": {"a": 4.347, "c": 19.755}, "sites": [["Ac", "3a", 0, 0, 0], ["Br", "3a", 0, 0, 0.231], ["Cl", "3a", 0, 0, 0.4215], ["F", "3a", 0, 0, 0.6664]], "relaxed_in": "r²SCAN+rVV10", "starting_structure": "a calculated one from the Alexandria database"}, "values": {"conductivity_W_per_m_K": 2.5, "conductivity_by_axis_W_per_m_K": {"a": 3.4, "b": 3.4, "c": 0.68}, "isotopically_pure_conductivity_W_per_m_K": 2.5, "conductivity_in_100_nm_grains_W_per_m_K": 1.8, "conductivity_by_axis_within_one_100_nm_grain_W_per_m_K": {"a": 2.4, "b": 2.4, "c": 0.46}, "frequency_below_which_heat_is_carried_in_100_nm_grains_cm-1": {"50%": 50, "90%": 104}, "percent_of_heat_by_the_lowest_three_branches_in_100_nm_grains": 88, "lattice_thermal_diffusivity_mm2_per_s": 1.7, "isochoric_heat_capacity_MJ_per_m3_K": 1.45, "heat_carriers": {"median_free_path_nm": 19, "median_speed_km_per_s": 2.1, "median_lifetime_ps": 7.2, "percent_of_heat_capacity_that_carries_half_the_heat": 1.9}, "heat_carriers_along_the_best_direction": {"median_speed_km_per_s": 1.9, "median_lifetime_ps": 6.6, "percent_of_heat_capacity_that_carries_half_the_heat": 1.1}, "heat_carriers_along_the_worst_direction": {"median_speed_km_per_s": 0.91, "median_lifetime_ps": 24, "percent_of_heat_capacity_that_carries_half_the_heat": 0.3}, "frequency_below_which_heat_is_carried_cm-1": {"50%": 35, "90%": 87}, "percent_of_heat_by_frequency_cm-1": {"0 to 20": 16, "20 to 40": 39, "40 to 60": 14, "60 to 80": 16, "80 to 100": 6, "100 to 120": 2, "120 to 140": 1, "over 140": 4}, "percent_of_heat_by_branch": {"1": 16, "2": 33, "3": 42, "4": 2, "5": 1, "6": 1, "7 to 12": 5}, "modes_that_carry_the_most_heat": [{"branch": 3, "at": "q = (1/19, 0, 0)", "equivalent_wavevectors": 6, "frequency_cm-1": 20, "speed_km_per_s": 4.3, "lifetime_ps": 62, "percent_of_heat": 5.3}, {"branch": 3, "at": "q = (0, 1/19, 1/3)", "equivalent_wavevectors": 6, "frequency_cm-1": 21, "speed_km_per_s": 3.8, "lifetime_ps": 56, "percent_of_heat": 4.1}, {"branch": 2, "at": "q = (1/19, 0, 0)", "equivalent_wavevectors": 6, "frequency_cm-1": 11, "speed_km_per_s": 2.3, "lifetime_ps": 130, "percent_of_heat": 3.2}, {"branch": 3, "at": "q = (1/19, 0, 1/3)", "equivalent_wavevectors": 6, "frequency_cm-1": 22, "speed_km_per_s": 3.9, "lifetime_ps": 31, "percent_of_heat": 2.4}, {"branch": 3, "at": "q = (1/19, 1/19, 1/3)", "equivalent_wavevectors": 12, "frequency_cm-1": 35, "speed_km_per_s": 4.0, "lifetime_ps": 17, "percent_of_heat": 2.1}, {"branch": 2, "at": "q = (1/19, 0, 1/3)", "equivalent_wavevectors": 6, "frequency_cm-1": 12, "speed_km_per_s": 1.9, "lifetime_ps": 88, "percent_of_heat": 1.6}, {"branch": 3, "at": "q = (1/19, 1/19, 0)", "equivalent_wavevectors": 6, "frequency_cm-1": 34, "speed_km_per_s": 4.1, "lifetime_ps": 24, "percent_of_heat": 1.6}, {"branch": 3, "at": "q = (0, 0, 1/3)", "equivalent_wavevectors": 2, "frequency_cm-1": 11, "speed_km_per_s": 1.8, "lifetime_ps": 170, "percent_of_heat": 1.3}], "heat_capacity_weighted_anharmonic_linewidth_percent_of_frequency": 2.5, "cubic_forces_at_classical_thermal_displacements_percent_of_harmonic": 18, "four_phonon_percent_of_heat_carrying_phonons_scattering": 14, "tunnelling_percent_of_conductivity": 2}, "ground_state": {"method": "r²SCAN+rVV10", "program": "dft", "energy_above_hull_meV_per_atom": 30, "magnetic_order": "none"}, "notes_on_the_results": {"notes": ["The conductivity would be 18% higher without four-phonon scattering, and 2% lower in the relaxation-time approximation.", "Our own correction for the longest sound waves, which phono3py's mesh samples poorly, gives 9% of the conductivity.", "The grains' walls are taken to scatter every phonon. The conductivity in grains includes 0.06 W/(m K) of tunnelling, which was calculated again with the walls' scattering added to the modes' widths. The values by axis within one grain include tunnelling.", "By the fitted force constants, the lowest optical mode at Γ is 97 cm⁻¹, moving the atoms mostly perpendicular to c, with 77% of its kinetic energy on Br and 21% on Ac; and the lowest mode of the waves that double the cell, at q = (0, 0, 3/2), is 21 cm⁻¹, moving the atoms mostly perpendicular to c, with 67% of its kinetic energy on Ac and 19% on Br. Under 40 cm⁻¹ the fit can be off by tens of cm⁻¹, and can hide a weak instability. A mode can be low because its atoms are heavy, so these shares needn't show which atom is held most loosely.", "A separate calculation of its harmonic spectrum, by frozen waves, found no imaginary mode at its own wavevectors."]}, "run_times": {"this_property": ["Drawing of randomly displaced supercells: 1 s on 4 vCPUs (AMD EPYC).", "r²SCAN+rVV10 single point, 142 runs: from 60 s (16 atoms, 6 k-points) to 3.4 min (28 atoms, 2×2×2 k-mesh) on 4 vCPUs (Intel Xeon), summing to 4.6 h.", "r²SCAN+rVV10 single point, 12 runs (32 atoms): from 24 s (2×2×2 k-mesh) to 79 s (12 k-points) on 16 vCPUs, summing to 9.7 min.", "r²SCAN DFPT permittivity and Born charges with their ground state (4 atoms, 108 k-points, 144-point k-mesh for the field's response in a reduced basis, 400-point k-mesh for the sum of the electric susceptibility): 2.5 min on 4 vCPUs (Intel Xeon).", "phono3py and FourPhonon, phonon Boltzmann transport with three-phonon scattering and randomly sampled four-phonon processes, after a fit of force constants to given forces (4 atoms, 3,249 three-phonon q-points): 1.8 min on 16 vCPUs (Intel Xeon).", "Together these used 22 vCPU-hours."]}}